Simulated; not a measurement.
{"formula": "Hg3ZrSe2Br6", "space_group": "P2_1/c", "property": "spin–orbit splittings at the band edges", "method": {"name": "r²SCAN with spin–orbit coupling", "program": "dft", "known_error": "In our tests on 11 semiconductors with no atom heavier than tellurium, r²SCAN's split-off energies were typically 5% under the measured ones (in Carrier and Wei, arXiv:cond-mat/0403409), while its gaps are usually too narrow, and its spin splittings have had only one test against measurement (Sakano et al., arXiv:1205.3005)."}, "notes": ["The bands, and so the gap, were made self-consistent with spin–orbit coupling, with no atom moved.", "The crystal has an inversion, which with time reversal keeps every level twofold, so no band's spins are split.", "Coordinates of k are in the reciprocal axes of the conventional cell.", "The remaining notes are on the crystal's structure and ground state.", "The gap of a halide in r²SCAN+rVV10 is typically 25 to 35% too narrow, by our tests."], "structure": {"cell": {"a": 6.949, "b": 7.567, "c": 13.576, "beta": 92.65}, "sites": [["Hg", "2a", 0, 0, 0], ["Hg", "4e", 0.0067, 0.1931, 0.2645], ["Zr", "2d", 0.5, 0, 0.5], ["Se", "4e", 0.1702, 0.5451, 0.6687], ["Br", "4e", 0.1724, 0.6456, 0.9378], ["Br", "4e", 0.3557, 0.0547, 0.6729], ["Br", "4e", 0.3688, 0.1953, 0.9342]], "relaxed_in": "r²SCAN+rVV10", "starting_structure": "a measured one from the Crystallography Open Database"}, "values": {"r²SCAN_gap_without_the_coupling_eV": 2.41, "r²SCAN_gap_with_the_coupling_eV": 2.37, "valence_top_at": "near k = (0.1, 0, −0.33)", "conduction_bottom_at": "zone-boundary point k = (0.5, 0.5, −0.5)", "valence_spin_splitting_meV": 0, "valence_spin_splitting_coefficient_α_eV_Å": 0, "conduction_spin_splitting_meV": 0, "conduction_spin_splitting_coefficient_α_eV_Å": 0}, "ground_state": {"method": "r²SCAN+rVV10", "program": "dft", "energy_above_hull_meV_per_atom": 0, "magnetic_order": "none"}, "notes_on_the_results": {"notes": ["Without the coupling, neither edge is a threefold level that lies clear of the other bands, so no split-off energy is given."]}, "run_times": {"this_property": ["r²SCAN single point, 2 runs (24 atoms): 12 s (18 k-points) and 46 s (75 k-points) on 4 vCPUs.", "r²SCAN single point with band energies, 3 runs (24 atoms, 18 k-points): from 22 s (bands at 11 k-points) to 53 s (bands at 44 k-points) on 4 vCPUs, summing to 1.9 min.", "r²SCAN+SOC single point with band energies (24 atoms, 18 k-points, with a search for the band edges over many further k-points): 36 s on 16 vCPUs (AMD EPYC).", "Together these used 21 vCPU-minutes."]}}